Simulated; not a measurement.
{"formula": "C18H14N2O5", "space_group": "Cmc2_1", "property": "electric field gradients and quadrupole couplings", "method": {"name": "r²SCAN+rVV10", "program": "dft", "known_error": "In our tests on 74 crystals, 83 quadrupole couplings of various elements lay typically 10% from the measured ones, and within 25% four times in five, though small ones can be far off."}, "notes": ["The gradients are for atoms at rest. Vzz is the tensor's principal value of largest size. A coupling is the size of eQVzz/h, for the isotope's tabulated quadrupole moment Q (Stone, IAEA, INDC(NDS)-0833, 2021). A site's number counts its element's sites in the structure's order.", "Our tests had no ²H, and no ¹⁴N in a molecule. Where water or a CH₃, NH₃ or NH₄ group turns, a measured coupling is an average, and can be far smaller.", "The remaining notes are on the crystal's structure and ground state.", "In a crystal of molecules, the gap in r²SCAN+rVV10 was typically 35 to 45% narrower than by G₀W₀ in our tests."], "caution": "Some of these results are doubtful; see the notes after them.", "values": {"sites": {"C1": {"Vzz_1e21_V_per_m2": -3.31, "asymmetry": 0.56}, "C2": {"Vzz_1e21_V_per_m2": 2.31, "asymmetry": 0.83}, "C3": {"Vzz_1e21_V_per_m2": 3.02, "asymmetry": 0.18}, "C4": {"Vzz_1e21_V_per_m2": 3.06, "asymmetry": 0.2}, "C5": {"Vzz_1e21_V_per_m2": 3.38, "asymmetry": 0.1}, "C6": {"Vzz_1e21_V_per_m2": 3.39, "asymmetry": 0.09}, "C7": {"Vzz_1e21_V_per_m2": 2.33, "asymmetry": 0.63}, "C8": {"Vzz_1e21_V_per_m2": -3.28, "asymmetry": 0.96}, "C9": {"Vzz_1e21_V_per_m2": 5.23, "asymmetry": 0.03}, "H1": {"Vzz_1e21_V_per_m2": 2.85, "asymmetry": 0.07, "isotope": "2H", "quadrupole_coupling_size_MHz": 0.197, "highest_NQR_line_MHz": 0.151}, "H2": {"Vzz_1e21_V_per_m2": 2.84, "asymmetry": 0.05, "isotope": "2H", "quadrupole_coupling_size_MHz": 0.196, "highest_NQR_line_MHz": 0.15}, "H3": {"Vzz_1e21_V_per_m2": 2.85, "asymmetry": 0.04, "isotope": "2H", "quadrupole_coupling_size_MHz": 0.197, "highest_NQR_line_MHz": 0.15}, "H4": {"Vzz_1e21_V_per_m2": 2.86, "asymmetry": 0.04, "isotope": "2H", "quadrupole_coupling_size_MHz": 0.198, "highest_NQR_line_MHz": 0.15}, "H5": {"Vzz_1e21_V_per_m2": 2.78, "asymmetry": 0.1, "isotope": "2H", "quadrupole_coupling_size_MHz": 0.192, "highest_NQR_line_MHz": 0.149}, "H6": {"Vzz_1e21_V_per_m2": 2.75, "asymmetry": 0.09, "isotope": "2H", "quadrupole_coupling_size_MHz": 0.19, "highest_NQR_line_MHz": 0.147}, "H7": {"Vzz_1e21_V_per_m2": 2.8, "asymmetry": 0.09, "isotope": "2H", "quadrupole_coupling_size_MHz": 0.193, "highest_NQR_line_MHz": 0.149}, "O1": {"Vzz_1e21_V_per_m2": 13.0, "asymmetry": 0.12, "isotope": "17O", "quadrupole_coupling_size_MHz": 8.05, "highest_NQR_line_MHz": 2.41}, "O2": {"Vzz_1e21_V_per_m2": 15.2, "asymmetry": 0.35, "isotope": "17O", "quadrupole_coupling_size_MHz": 9.41, "highest_NQR_line_MHz": 2.76}, "O3": {"Vzz_1e21_V_per_m2": -14.9, "asymmetry": 0.0, "isotope": "17O", "quadrupole_coupling_size_MHz": 9.25, "highest_NQR_line_MHz": 2.77}, "N": {"Vzz_1e21_V_per_m2": -9.37, "asymmetry": 0.42, "Vzz_axis": "at 40° to its shortest bond (to C)", "isotope": "14N", "quadrupole_coupling_size_MHz": 4.63, "highest_NQR_line_MHz": 3.96}}}, "structure": {"cell": {"a": 36.35, "b": 6.713, "c": 5.905}, "sites": [["C", "8b", 0.0292, 0.2225, 0], ["C", "8b", 0.0661, 0.2378, 0.0889], ["C", "8b", 0.0726, 0.3094, 0.3076], ["C", "8b", 0.0956, 0.1784, 0.9524], ["C", "8b", 0.1083, 0.3217, 0.3882], ["C", "8b", 0.1311, 0.1899, 0.0344], ["C", "8b", 0.1377, 0.2604, 0.2532], ["C", "8b", 0.1762, 0.2577, 0.3372], ["C", "8b", 0.2155, 0.3003, 0.6481], ["H", "8b", 0.0497, 0.3504, 0.4155], ["H", "8b", 0.0902, 0.1214, 0.7843], ["H", "8b", 0.1135, 0.3771, 0.5571], ["H", "8b", 0.1542, 0.144, 0.931], ["H", "8b", 0.2129, 0.347, 0.8234], ["H", "8b", 0.2248, 0.1463, 0.6398], ["H", "8b", 0.2345, 0.3954, 0.5555], ["O", "4a", 0, 0.2562, 0.1379], ["O", "8b", 0.179, 0.3154, 0.5533], ["O", "8b", 0.2022, 0.204, 0.224], ["N", "8b", 0.019, 0.1778, 0.7947]], "relaxed_in": "r²SCAN+rVV10", "starting_structure": "a measured one from the Crystallography Open Database"}, "ground_state": {"method": "r²SCAN+rVV10", "program": "dft", "energy_above_hull_meV_per_atom": 249, "magnetic_order": "none"}, "notes_on_the_results": {"notes": ["By Löwdin's projections, N's p orbital along the axis of Vzz holds 1.55 electrons, and the two across it 1.10 each on average. These counts move charge from anions to cations, so they compare only between sites with like neighbours, and to about 0.03 electron. In our tests such counts followed large changes of a gradient, but not always those of about 10%.", "Where the asymmetry is near 1, Vzz's sign and axis say little.", "The remaining notes are on the crystal's structure and ground state.", "Its volume ends 7% smaller than in the measured structure from which it began. The calculation leaves out thermal and zero-point expansion."]}, "run_times": {"this_property": ["r²SCAN+rVV10 single point with electric field gradients (78 atoms, 56 k-points): 35 s on 16 vCPUs (AMD EPYC).", "r²SCAN+rVV10 single point (78 atoms, 56 k-points): 2.0 min on 16 vCPUs (Intel Xeon).", "Together these used 41 vCPU-minutes."]}}